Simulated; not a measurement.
{"formula": "La2Sn0.5Zr1.5O7", "space_group": "Fd-3m", "property": "random alloy", "of": {"alloy": "La2(Sn1-xZrx)2O7", "x": 0.75}, "method": {"name": "r²SCAN on a special quasirandom cell of 110 atoms, at 0 K and without the entropy of mixing; the gap is HSE06's without spin–orbit coupling, self-consistent on one k-point, plus what a dense mesh adds in the end members, and with degenerate band edges averaged", "program": "The DFT code, and icet 4.0 for the arrangement", "known_error": "In our tests on seven alloys with a gap and no moments, whose interaction parameters were between 0 and 0.25 eV, those lay 0.03 eV from measured or fitted values on average, usually above."}, "notes": ["In our tests two codes' mixing energies differed by up to 1.3 meV per atom, which here would be 0.04 eV in the interaction parameter.", "The distances are means over each shared site's 6 nearest atoms."], "structure": {"origin_choice": 2, "cell": {"a": 10.794}, "sites": [["La", "16c", 0, 0, 0], [{"Sn": 0.25, "Zr": 0.75}, "16d", 0.5, 0.5, 0.5], ["O", "8a", 0.125, 0.125, 0.125], ["O", "48f", 0.4191, 0.125, 0.125]], "relaxed_in": "r²SCAN", "starting_structure": "one between the relaxed La2Sn2O7 and La2Zr2O7, both begun in the structure of La2Sn2O7, which is a calculated one from the Materials Project"}, "values": {"band_gap_eV": null, "end_members_gaps_in_this_structure_eV": {"La2Sn2O7": 4.4, "La2Zr2O7": 5.6}, "mixing_energy_meV_per_atom": 1.1, "interaction_parameter_eV_per_shared_site": 0.031, "formation_energy_eV_per_atom": -3.553, "density_g_per_cm3": 6.19, "volume_Å3_per_atom": 14.29, "volume_above_vegards_law_percent": 0.0, "mean_nearest_neighbour_distances_Å": {"Sn–O": 2.08, "Zr–O": 2.11}}, "ground_state": {"method": "r²SCAN", "program": "dft", "energy_above_hull_meV_per_atom": 1}, "notes_on_the_results": {"notes": ["Its gap in HSE06 has no value. Taken as they stand, this cell's levels give 5.72 eV, but that is 0.4 eV above the line between the end members' gaps, and so small a cell probably lacks the clusters that would narrow it.", "The structure is the supercell's average, in La2Sn2O7's symmetry, and the atoms lie up to 0.04 Å from its sites. A learned potential took the relaxation's first steps, and DFT finished it.", "The formation energy is relative to double hcp La, grey Sn, ω-Zr (lower in r²SCAN than its usual form) and O₂ molecules."]}, "run_times": {"this_property": ["r²SCAN single point, 3 runs (22 atoms): from 4 s (3×3×3 k-mesh) to 11 s (5×5×5 k-mesh) on 4 vCPUs, summing to 21 s.", "r²SCAN relaxation (22 atoms, 3×3×3 k-mesh, 5 steps): 12 s on 4 vCPUs (Intel Xeon Platinum 8488C).", "r²SCAN single point with band energies, 2 runs (22 atoms, 3×3×3 k-mesh): 5 s (bands at 2 k-points) and 10 s (bands at 20 k-points) on 4 vCPUs (AMD EPYC).", "r²SCAN+SOC single point with band energies (22 atoms, 3×3×3 k-mesh, bands at 5 k-points): 9 s on 16 vCPUs (AMD EPYC).", "The learned potential PET-MAD, first guess at the structure, which DFT may not use (22 atoms): 13 s on 4 vCPUs (AMD EPYC).", "r²SCAN single point, 5 runs (22 atoms): from 14 s (5×5×5 k-mesh) to 28 s (40 k-points) on 4 vCPUs, summing to 1.7 min.", "r²SCAN relaxation, 2 runs (22 atoms, 5 steps): 12 s (16 k-points) and 17 s (3×3×3 k-mesh) on 4 vCPUs (Intel Xeon).", "r²SCAN relaxation (110 atoms, 2×2×2 k-mesh, 6 steps): 2.1 min on 16 vCPUs (Intel Xeon).", "r²SCAN single point with band energies, 4 runs (22 atoms): from 9 s (3×3×3 k-mesh, bands at 5 k-points) to 19 s (3×3×3 k-mesh, bands at 20 k-points) on 4 vCPUs (Intel Xeon), summing to 52 s.", "r²SCAN single point with band energies (110 atoms, 1 k-point, bands at 4 k-points): 27 s on 16 vCPUs (Intel Xeon).", "The learned potential PET-MAD, relaxations of the shaken end members, with the choice of their supercell (110 atoms): 49 s on 4 vCPUs (AMD EPYC).", "HSE06 single point with band energies, 4 runs (22 atoms, bands at 2 k-points): from 12 s (16 k-points) to 47 s (5 k-points) on 16 vCPUs (Intel Xeon), summing to 2.0 min.", "icet and the learned potential PET-MAD, search for a special quasirandom structure, and its relaxation to start DFT from (110 atoms): 41 s on 4 vCPUs (AMD EPYC).", "r²SCAN+SOC single point with band energies, 2 runs (22 atoms, 5 k-points, bands at 2 k-points): 33 to 34 s each on 4 vCPUs (Intel Xeon).", "HSE06 single point with unfolded bands (110 atoms, 1 k-point, bands at 2 k-points): 22 min on 16 vCPUs (Intel Xeon).", "Together these used 7.5 vCPU-hours.", "Of these, the runs added for a random alloy's supercell (methods run: r²SCAN, a learned potential, HSE06, r²SCAN+SOC) used 7.4 vCPU-hours.", "A calculation may also rest on runs that weren't added for it.", "Its runs, timed or not, include those on its pure end members."]}}